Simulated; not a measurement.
{"material": "amorphous SiO₂/largely crystalline HfO₂ with an oxide layer of Ac, at 3.6×10¹⁴ cations/cm²", "family": "thinner and thicker dipole layers between amorphous silica and largely crystalline hafnia", "design": {"dopant": "Ac", "codopant": null, "share": 50, "cations": 4}, "added_cations_1e14_per_cm2": {"Ac": 3.63}, "method": "Learned potentials made this structure. NEP89 quenched the two films, and PET-MAD relaxed them, and then, with every mass set to 25 u, melted the middle of the stack at 5000 K, held it at 3200 K for 4.5 ps, cooled it to 1400 K in 9 ps and then to 100 K, and relaxed it. r²SCAN at 500 eV (PAW, Γ point, dipole correction) then relaxed it for up to 12 steps, towards 0.12 eV/Å. Atoms tagged 0 stayed where the potentials put them, and those tagged 2 moved as one body. The undoped stacks' and crystalline oxides' values were calculated beforehand in the DFT code, with the same PAW files. A threshold shift is the vacuum step of a blank, which is the same stack with a layer of HfO₂, less this stack's. The blank's layer has as many cations as this one. What HSE06 adds to the blank is taken from a blank with eight. No cell was tested for whether bonds still join the silica to the hafnia.", "check_against_measurements": "At this dose the method failed its check. With La, Al and Y, mean shifts from the blank were 0.165 V off, where predicting no shift gives 0.166, though the three came out in the measured order. From the stack with no layer, which wasn't the check's zero, they were 0.05 V off. The measured values were interpolated or scaled from other doses, and the other elements and quantities are unchecked at this one. No measured shift was compared for Ac.", "limits": "There is no silicon channel, gate metal or fixed charge, and the layer was put at the interface by hand. The potentials have no explicit long-range electrostatics. PET-MAD's energies favour large dipoles more than r²SCAN's do, so it probably exaggerates differences between layers. The slab's free faces can set its gap. The melt's height is fixed by an assumed volume for each oxide, which the added thickness mostly repeats.", "note": "This is one small glass. Its step scatters from glass to glass by 0.6 to 1.2 V, depending on the layer, so only the mean of many is a prediction. A state's shares are as the DFT code divides it among the atoms, and another division would give other shares.", "zero_of_the_shifts": "The blank only adds HfO₂ to HfO₂, which should shift nothing, yet its vacuum step lies 0.21 ± 0.05 V from that of the stack with no layer, for an unknown cause. So the zero of these shifts is unsure by about that much, and those from the blank were mostly more negative than the measured ones.", "threshold_shift_of_all_cells_V": {"mean": -0.321, "standard_error": 0.074, "cells": 128, "mean_from_the_stack_with_no_layer": -0.108}, "r2SCAN": {"vacuum_step_hafnia_less_silica_eV": -0.514, "slab_gap_eV": 4.394, "highest_filled_state_shares": {"O": 0.95, "Si": 0.0, "Hf": 0.05, "Ac": 0.0}, "lowest_empty_state_shares": {"O": 0.59, "Si": 0.04, "Hf": 0.26, "Ac": 0.11}, "threshold_shift_V": -0.9, "largest_force_left_eV_per_angstrom": 0.065, "dopants": {"Ac": {"effective_coordination_number": 5.85, "oxygen_bond_angstrom": 2.549, "share_of_its_oxygens_on_Si": 0.47, "share_of_its_oxygens_on_Hf": 0.68}}, "Si_O_Si_bridges": 43, "oxygens_on_one_Si": 10, "O_O_bonds": 0}, "structure_from_the_learned_potentials": {"cell_angstrom": [10.5, 10.5, 28.0], "elements": "O O O O O Si Si Si Si O Si Si O O O O O O O O Si Si O O Si Si O O O O Si O O Si Si O O Si O O Si Si Si Si O Si O O O O O O Si Si O O O Si O O O O O Si O O O O O Si O O Hf O Hf Hf Hf Hf O O O O O O O O O O O Hf O O O O O O O O O O O O O O Hf Hf Hf O O O O O Hf Hf Hf O O O O O Hf Hf Hf Hf Hf Hf O Hf O Hf Hf O O O O O Hf Hf O O Hf O O O O O Ac O O Ac O Ac O Ac", "tags": "0110100111100100111001010110001111000011111110111000011100000000001110012211112111212112212221211212122112122121212112121221222211221111212221121111111111", "positions_angstrom": [[1.5, 6.109, 8.541], [0.519, 1.012, 11.635], [8.124, 2.73, 14.436], [9.453, 1.032, 5.214], [5.882, 6.588, 15.206], [4.208, 8.184, 6.219], [9.647, 2.476, 6.009], [5.38, 5.397, 14.218], [9.694, 7.707, 11.577], [4.208, 9.542, 10.798], [8.11, 4.479, 9.401], [3.072, 6.487, 8.408], [7.533, 4.379, 7.91], [9.118, 0.251, 14.876], [8.498, 3.562, 5.595], [2.8, 2.696, 7.533], [2.33, 1.586, 9.879], [2.005, 3.164, 12.184], [5.741, 7.49, 11.235], [9.347, 2.106, 7.572], [7.524, 4.675, 6.324], [9.27, 1.863, 15.158], [7.769, 8.031, 7.653], [6.469, 2.829, 12.4], [6.704, 9.218, 7.683], [10.444, 6.457, 8.801], [8.167, 7.256, 12.082], [3.265, 4.152, 5.449], [8.193, 6.123, 5.939], [9.105, 8.671, 5.413], [1.976, 1.733, 11.474], [5.788, 1.343, 14.482], [9.294, 0.412, 9.686], [7.228, 2.016, 11.226], [9.963, 10.041, 5.725], [0.976, 9.902, 5.206], [5.645, 8.907, 6.498], [2.952, 1.328, 8.398], [6.166, 0.956, 10.597], [3.006, 0.886, 12.458], [6.854, 6.404, 11.601], [4.193, 7.889, 11.04], [9.624, 0.339, 11.263], [6.57, 2.649, 14.019], [9.619, 5.085, 9.173], [2.338, 2.895, 5.976], [1.823, 8.984, 14.235], [3.553, 6.902, 9.928], [7.261, 5.506, 10.333], [3.351, 7.867, 7.572], [0.69, 3.065, 5.844], [9.98, 10.101, 7.348], [4.397, 5.188, 6.087], [5.2, 10.422, 9.819], [5.985, 9.2, 9.119], [6.29, 5.584, 12.866], [5.934, 4.643, 5.884], [2.359, 10.478, 5.821], [3.961, 5.355, 7.655], [3.424, 9.337, 5.399], [2.252, 0.192, 7.453], [2.692, 1.472, 5.226], [4.458, 0.77, 8.661], [8.807, 7.499, 6.546], [10.143, 7.243, 7.409], [4.354, 6.725, 5.472], [9.606, 9.318, 11.827], [8.392, 1.144, 11.954], [7.91, 3.026, 10.137], [9.003, 0.622, 8.129], [7.481, 0.161, 7.699], [0.184, 6.944, 12.54], [4.005, 5.022, 22.365], [5.155, 3.271, 22.79], [8.035, 8.647, 18.682], [5.537, 3.345, 17.542], [3.482, 9.754, 13.543], [0.257, 6.69, 17.386], [10.405, 3.28, 22.794], [9.854, 7.763, 15.874], [4.144, 7.064, 18.484], [9.165, 2.023, 16.798], [2.713, 3.278, 22.741], [5.79, 3.883, 14.773], [5.476, 5.022, 20.976], [1.606, 5.021, 16.995], [1.724, 10.31, 19.132], [5.474, 8.524, 20.974], [10.402, 10.28, 22.789], [4.951, 0.398, 16.154], [7.96, 10.278, 22.739], [8.002, 8.528, 20.782], [5.476, 1.525, 20.971], [0.265, 2.504, 14.965], [2.71, 10.275, 22.736], [1.775, 8.143, 17.034], [6.506, 1.478, 17.171], [2.754, 1.53, 20.782], [3.96, 10.208, 17.877], [2.752, 8.529, 20.777], [9.368, 3.192, 18.948], [5.152, 10.274, 22.786], [5.15, 6.772, 22.789], [9.21, 10.15, 18.095], [5.741, 6.602, 17.31], [1.34, 10.28, 21.264], [2.9, 1.565, 18.59], [8.003, 5.026, 20.784], [10.401, 6.777, 22.79], [9.323, 6.964, 18.727], [7.958, 6.781, 22.74], [6.925, 8.36, 16.972], [6.594, 3.274, 21.264], [8.058, 1.408, 18.557], [1.344, 3.281, 21.266], [5.112, 9.356, 14.736], [6.821, 6.726, 19.096], [8.005, 1.53, 20.783], [4.051, 2.167, 16.737], [7.962, 3.278, 22.741], [2.958, 5.071, 18.606], [4.003, 8.523, 22.362], [9.253, 8.527, 22.367], [8.271, 4.99, 18.701], [6.59, 6.774, 21.265], [9.256, 5.027, 22.368], [2.709, 6.779, 22.733], [4.008, 1.524, 22.365], [4.116, 3.293, 18.983], [0.238, 3.313, 17.48], [6.591, 10.276, 21.264], [0.224, 8.529, 20.977], [3.12, 0.494, 15.136], [9.612, 5.0, 17.113], [1.598, 6.71, 19.118], [1.506, 1.715, 17.188], [9.257, 1.529, 22.369], [2.842, 8.606, 18.669], [0.226, 1.533, 20.978], [2.754, 5.024, 20.78], [1.339, 6.778, 21.261], [4.367, 5.015, 17.089], [6.899, 4.93, 17.231], [0.224, 5.028, 20.975], [6.896, 10.273, 19.206], [10.073, 7.468, 10.021], [7.764, 8.612, 14.769], [3.422, 7.861, 12.468], [3.786, 5.262, 14.01], [0.683, 10.121, 16.21], [6.861, 3.24, 19.124], [1.833, 6.716, 14.064], [1.599, 3.384, 19.08], [2.707, 2.776, 14.443]]}, "structure_after_r2SCAN": {"cell_angstrom": [10.5, 10.5, 28.0], "elements": "O O O O O Si Si Si Si O Si Si O O O O O O O O Si Si O O Si Si O O O O Si O O Si Si O O Si O O Si Si Si Si O Si O O O O O O Si Si O O O Si O O O O O Si O O O O O Si O O Hf O Hf Hf Hf Hf O O O O O O O O O O O Hf O O O O O O O O O O O O O O Hf Hf Hf O O O O O Hf Hf Hf O O O O O Hf Hf Hf Hf Hf Hf O Hf O Hf Hf O O O O O Hf Hf O O Hf O O O O O Ac O O Ac O Ac O Ac", "tags": "0110100111100100111001010110001111000011111110111000011100000000001110012211112111212112212221211212122112122121212112121221222211221111212221121111111111", "positions_angstrom": [[1.5, 6.109, 8.541], [0.552, 0.983, 11.619], [8.27, 2.795, 14.284], [9.453, 1.032, 5.214], [5.99, 6.645, 15.029], [4.208, 8.184, 6.219], [9.647, 2.476, 6.009], [5.454, 5.421, 14.121], [9.736, 7.68, 11.539], [4.282, 9.532, 10.838], [8.198, 4.42, 9.363], [3.072, 6.487, 8.408], [7.533, 4.379, 7.91], [9.26, 0.29, 14.647], [8.498, 3.562, 5.595], [2.8, 2.696, 7.533], [2.288, 1.571, 9.834], [2.01, 3.205, 12.08], [5.864, 7.46, 11.016], [9.347, 2.106, 7.572], [7.524, 4.675, 6.324], [9.43, 1.888, 14.941], [7.769, 8.031, 7.653], [6.591, 2.934, 12.27], [6.704, 9.218, 7.683], [10.449, 6.434, 8.782], [8.213, 7.229, 12.054], [3.265, 4.152, 5.449], [8.193, 6.123, 5.939], [9.105, 8.671, 5.413], [1.986, 1.761, 11.436], [5.898, 1.421, 14.272], [9.323, 0.384, 9.67], [7.296, 2.011, 11.16], [9.963, 10.041, 5.725], [0.976, 9.902, 5.206], [5.645, 8.907, 6.498], [2.952, 1.328, 8.398], [6.197, 0.976, 10.56], [3.088, 0.942, 12.346], [6.926, 6.376, 11.515], [4.305, 7.85, 11.003], [9.662, 0.316, 11.251], [6.713, 2.722, 13.886], [9.694, 5.016, 9.096], [2.338, 2.895, 5.976], [1.95, 9.076, 13.957], [3.569, 6.909, 9.91], [7.393, 5.447, 10.304], [3.351, 7.867, 7.572], [0.69, 3.065, 5.844], [9.98, 10.101, 7.348], [4.397, 5.188, 6.087], [5.218, 10.438, 9.819], [5.969, 9.211, 9.098], [6.279, 5.568, 12.722], [5.934, 4.643, 5.884], [2.359, 10.478, 5.821], [3.961, 5.355, 7.655], [3.424, 9.337, 5.399], [2.252, 0.192, 7.453], [2.692, 1.472, 5.226], [4.458, 0.77, 8.661], [8.807, 7.499, 6.546], [10.143, 7.243, 7.409], [4.354, 6.725, 5.472], [9.625, 9.29, 11.803], [8.414, 1.11, 11.915], [8.024, 2.951, 10.04], [9.003, 0.622, 8.129], [7.481, 0.161, 7.699], [0.246, 6.911, 12.457], [4.248, 5.077, 22.115], [5.398, 3.326, 22.54], [8.246, 8.703, 18.436], [5.771, 3.392, 17.296], [3.656, 9.791, 13.358], [0.473, 6.74, 17.175], [10.648, 3.336, 22.544], [10.113, 7.781, 15.65], [4.35, 7.104, 18.279], [9.389, 2.041, 16.586], [2.956, 3.334, 22.491], [5.961, 3.94, 14.694], [5.718, 5.078, 20.726], [1.831, 5.062, 16.737], [1.943, 10.362, 18.868], [5.717, 8.579, 20.724], [10.644, 10.335, 22.539], [5.193, 0.387, 15.943], [8.202, 10.333, 22.489], [8.244, 8.583, 20.532], [5.719, 1.581, 20.721], [0.422, 2.504, 14.735], [2.953, 10.331, 22.486], [2.032, 8.168, 16.766], [6.753, 1.526, 16.925], [2.997, 1.586, 20.531], [4.208, 10.233, 17.678], [2.995, 8.585, 20.527], [9.598, 3.24, 18.716], [5.395, 10.33, 22.536], [5.393, 6.828, 22.539], [9.434, 10.187, 17.868], [5.952, 6.666, 17.121], [1.583, 10.336, 21.013], [3.139, 1.609, 18.323], [8.246, 5.082, 20.534], [10.644, 6.832, 22.54], [9.535, 7.023, 18.496], [8.201, 6.836, 22.49], [7.105, 8.414, 16.759], [6.837, 3.33, 21.014], [8.287, 1.449, 18.311], [1.586, 3.336, 21.016], [5.373, 9.402, 14.491], [7.048, 6.781, 18.876], [8.248, 1.585, 20.533], [4.299, 2.172, 16.538], [8.205, 3.333, 22.491], [3.174, 5.111, 18.359], [4.246, 8.579, 22.112], [9.496, 8.582, 22.117], [8.497, 5.037, 18.456], [6.832, 6.829, 21.015], [9.499, 5.082, 22.118], [2.952, 6.834, 22.482], [4.251, 1.579, 22.115], [4.344, 3.331, 18.748], [0.456, 3.353, 17.243], [6.834, 10.331, 21.014], [0.467, 8.585, 20.727], [3.354, 0.444, 14.991], [9.84, 5.048, 16.896], [1.811, 6.762, 18.878], [1.767, 1.806, 16.906], [9.5, 1.585, 22.118], [3.067, 8.659, 18.416], [0.469, 1.588, 20.728], [2.997, 5.08, 20.529], [1.582, 6.834, 21.011], [4.599, 5.06, 16.897], [7.133, 5.007, 16.995], [0.467, 5.084, 20.725], [7.117, 10.328, 18.962], [10.034, 7.445, 9.971], [7.938, 8.611, 14.507], [3.662, 7.78, 12.47], [3.871, 5.221, 13.953], [0.88, 10.179, 15.966], [7.094, 3.297, 18.873], [1.924, 6.763, 14.012], [1.82, 3.435, 18.837], [2.891, 2.808, 14.337]]}, "run_times": ["melt and quench of 2 cells with the learned potential PET-MAD, 64 runs (154 atoms): 1,925 to 4,629 s each on 4 vCPUs (AMD EPYC, Intel Xeon).", "r²SCAN relaxation, 128 runs (154 atoms): 229 to 1,231 s each on 16 vCPUs (AMD EPYC, Intel Xeon).", "HSE06 single point, 4 runs (154 atoms): 626 to 1,275 s each on 16 vCPUs (AMD EPYC)."]}